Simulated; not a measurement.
{"formula": "LiBa2AgO4", "space_group": "P4/mmm", "property": "refractive index and optical absorption", "method": {"name": "r²SCAN by independent particles, moved to HSE06's gap, without excitons, local fields, phonons or spin–orbit coupling", "program": "dft", "known_error": "In our tests on 54 crystals with direct gaps over 1.2 eV, it missed the refractive index measured below the gap by 3% on average, while Abbe numbers were about a quarter too high, and absorption near the edge was often only half the measured."}, "notes": ["The onsets share the error of HSE06's gap. In our one test on a compound with trivalent Cu, Ag or Au, the mixed-valent AgO, HSE06's gap was a few tenths of an eV narrower than the measured one, though it often overstates other metals' gaps between d levels.", "The remaining notes are on the crystal's structure and ground state.", "In our tests on oxides and fluorides of Cu or Ag that is beyond divalent, the gap in r²SCAN was typically 45 to 65% narrower than HSE06's, which may itself be too wide."], "caution": "Some of these results are doubtful; see the notes after them.", "structure": {"cell": {"a": 5.87, "c": 3.711}, "sites": [["Li", "1a", 0, 0, 0], ["Ag", "1c", 0.5, 0.5, 0], ["Ba", "2e", 0, 0.5, 0.5], ["O", "4j", 0.2552, 0.2552, 0]], "relaxed_in": "r²SCAN", "starting_structure": "a calculated one, made by putting other elements into a structure from the Materials Project or the Crystallography Open Database and relaxing it with the learned potential PET-OMat"}, "values": {"refractive_index_at_long_wavelengths": 2.15, "electronic_permittivity": 4.62, "refractive_index_at_589_nm": 2.3, "refractive_index_at_589_nm_by_polarisation": {"across c": 2.45, "along c": 1.94}, "birefringence_at_long_wavelengths": 0.36, "birefringence_at_589_nm": 0.509, "abbe_number": null, "onset_of_direct_absorption_at_1_per_μm_eV": 2.8, "onset_above_band_gap_eV": 0.64, "onset_of_direct_absorption_at_10_per_μm_eV": 3.17, "direct_absorption_at_589_nm_per_μm": 0, "efficiency_of_an_ideal_solar_cell_0.5_μm_thick_by_direct_absorption_percent": 6.4}, "ground_state": {"method": "r²SCAN", "program": "dft", "energy_above_hull_meV_per_atom": 30, "magnetic_order": "none"}, "notes_on_the_results": {"notes": ["Every transition is moved up by 1.19 eV, which makes the least direct gap 2.16 eV, as in HSE06. That is also its band gap.", "The transition across r²SCAN's least direct gap, at M, is forbidden or nearly so: its Kane energy 2|p|²/m is under 0.01 eV. The first transition at that point whose mean Kane energy is 1 eV or more lies 2.37 eV higher.", "Direct absorption that is under 1 per μm, but can still matter in a thick piece, begins at the least direct gap of 2.16 eV.", "Some polarisation reaches 1 per μm at 2.78 eV, and at 3.10 eV all of them do, a spread of 0.32 eV. By axis, it is first reached at 2.78 eV across c and 3.10 eV along c.", "Up to 9 eV, the mean ε₂, smoothed by 0.1 eV, has peaks of 3.2 at 3.5 eV and 7.3 at 4.5 eV.", "The mean index rises by 0.1641 from 656 to 486 nm, for an Abbe number of 7.9, which doesn't count, since the crystal absorbs at or near those wavelengths.", "Sunlight (AM1.5G) offers 11.4 mA/cm² above the band gap of 2.16 eV, of which a film 500 nm thick on a mirror, with no reflection at its front, absorbs 3.8. With only the radiative loss of a perfect absorber with that gap, a film's efficiency would be 6.4%. That is as uncertain as the absorption near the edge.", "The shift exceeds the gap that it corrects, so the strength of the absorption near the edge is uncertain.", "In hindsight, the test on AgO probably shows no error of HSE06's."]}, "run_times": {"this_property": ["HSE06 single point (8 atoms, 128 k-points): 12 s on 16 vCPUs (Intel Xeon).", "r²SCAN single point with independent-particle optics (8 atoms, 128 k-points, 70 bands, k·p interpolation between the k-points): 26 s on 4 vCPUs (Intel Xeon).", "r²SCAN single point with independent-particle optics (8 atoms, 128 k-points, 1 k-point for the optics, 22 empty bands): 10 s on 4 vCPUs (Intel Xeon).", "Together these used 5.6 vCPU-minutes."]}}